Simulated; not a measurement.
{"formula": "NdCu2Ge2", "space_group": "I4/mmm", "property": "Bader charges", "method": {"name": "r²SCAN, with Bader's analysis of the density", "program": "our DFT code", "known_error": "In our tests on ten compounds of lanthanides with 4f in the core, our DFT code's charge on the lanthanide was 0.03 to 0.08 e higher than VASP's, and no other element's differed by more."}, "notes": ["A Bader charge is not an oxidation state: in a salt it's usually smaller, and in an alloy it also counts how the atoms share the space.", "Our own script averages the atoms' charges, and gives any maximum of the density on a bond between two like atoms of a non-metal or metalloid to those atoms.", "Electrons between the atoms, as in an electride, count as an atom's unless the density has a maximum there.", "The remaining notes are on the crystal's structure and ground state.", "Nd is calculated as trivalent, with its 4f electrons held in the core, so their moment and levels are left out. Its PAW file is pslibrary's, regenerated with an added f projector that was set by agreement with VASP."], "structure": {"cell": {"a": 4.137, "c": 10.188}, "sites": [["Nd", "2a", 0, 0, 0], ["Cu", "4d", 0, 0.5, 0.25], ["Ge", "4e", 0, 0, 0.3768]], "relaxed_in": "r²SCAN", "starting_structure": "a calculated one from the Materials Project"}, "values": {"mean_charges_e": {"Nd": 1.54, "Cu": -0.16, "Ge": -0.61}, "mean_basin_volumes_Å3": {"Nd": 19.6, "Cu": 14.3, "Ge": 19.5}}, "ground_state": {"method": "r²SCAN", "program": "our DFT code", "energy_above_hull_meV_per_atom": 0, "magnetic_order_without_4f_moments": "none"}, "run_times": {"this_property": ["Our DFT code, r²SCAN single point with Bader charges (5 atoms, 972 k-points): 19 s on 4 vCPUs (AMD EPYC)."]}}